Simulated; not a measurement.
{"step": "SiCHCH2* → CH2CH* + Si*", "face": "Cu(111)", "about": "Part of a network of reactions for the thermal atomic layer deposition of Cu on itself. The slab was cut from the crystal at rev-vdW-DF2's lattice (a = 3.608 Å), and is 6.2 Å thick, with its lowest 50% of atoms held. In rev-vdW-DF2's tests of this slab with Cl, CO and an adatom, a finer k-mesh than the energies' moved an energy of adsorption by up to 0.02 eV (1.4%), a wider cell (where the site was the same) by 0.03 eV (2.2%), and more held layers by 0.04 eV (3.0%), where the percentages are of those energies' mean size.", "method": "Plane-wave PAW DFT in our DFT code. rev-vdW-DF2 made the structures and vibrations, from starts that learned potentials proposed, and r²SCAN+rVV10, optB88-vdW and RPBE are single points on those structures. optB88-vdW is close kin to rev-vdW-DF2, so their agreement shows little, and RPBE has no dispersion, so it binds large fragments too weakly. A star marks what is adsorbed. Each fragment is alone in its cell on a clean face, where a film that grows is crowded and rough. Energies are electronic, with no zero-point energy unless they say so. The slab is Cu64, with its lowest 32 atoms held, in a cell of 0.90 nm² by 22.5 Å, with a dipole correction. Its k-mesh is 2×2 shifted for structures and 4×4 shifted for energies, which are extrapolated from a Gaussian smearing of 0.2 eV. Each energy had a search for lower electronic states. rev-vdW-DF2's also tested for a magnet, and the other methods have spin only where it found one. Wavenumbers are with the slab held still, so by the reduced mass the stretch of a bond to one of its atoms is too low, by up to about half where that atom is much the lighter. Reactants and products are each at their lowest found, and apart, from runs that aren't among those timed here. Atoms count as bonded within 1.22 times the sum of their covalent radii plus 0.1 Å, and hollows of different stacking aren't told apart.", "search": "The learned potential PET-MAD began 18 scans and 40 guesses with the bonds half made, and refined the lowest, which it also tried at 24 other places. Another learned potential climbed from 32 copies of the lowest tops. DFT tried 4 of the lowest paths, and a lower one may exist. Moves between sites and conformers are taken to be faster than the step. One calculator jumped between all these structures, which is the likely cause of any warning on its trajectory's energy.", "known_errors": ["Against 15 barriers of small molecules on Ru, Rh, Ir and NiAl, derived from measurements (three are those of functionals that match molecular beams, one of them RPBE), the mean absolute error was 0.41 eV (46% of the mean size) in rev-vdW-DF2, 0.50 (55%) in r²SCAN+rVV10, 0.35 (39%) in optB88-vdW and 0.16 (18%) in RPBE. On average rev-vdW-DF2 put the 7 from the gas 0.56 eV (77%) too low, the 5 splittings on the surface 0.29 eV (31%) too low and the 3 recombinations 0.28 eV (22%) too high. In rev-vdW-DF2, 29 differences between them of over 0.2 eV (0.87 on average) were 58% off, and 86% had the right sign. So rev-vdW-DF2 missed our pass mark (0.2 eV and 25%, with differences under 50% off and 85% right in sign). RPBE met it. Trends between faces are barely tested. No measured case had a halogen, a precursor or a large ligand, or was on Mo or a silicide.", "A random 162 steps were searched again on PET-MAD alone, about three times as hard and from another seed. In rev-vdW-DF2 its top was over 0.1 eV lower (about 14% of a typical barrier) in 24, and that much higher in 11. Only 10 of the lower ones were converged saddles that lead to the products, and those were at most 0.5 eV lower.", "As a test of the program alone, VASP made r²SCAN+rVV10 single points on the same structures for 1099 steps of smaller fragments without spin. Its barriers differed from our DFT code's by a mean 0.004 eV (0.6% of their mean size), and by at most 0.03."], "outcome": "The top is a saddle that was converged on DFT's forces, with a negative curvature along its mode. DFT relaxations from its two sides gave the structures before and after it. Those could stop at 0.05 eV/Å, so either may be a shelf and no true minimum.", "top_above_the_reactants_eV": {"rev-vdW-DF2": 0.92, "r²SCAN+rVV10": 0.84, "optB88-vdW": 0.97, "RPBE": 1.4, "range": "0.56 eV, 54% of their mean size (0.13 eV without RPBE)"}, "reaction_energy_eV": {"rev-vdW-DF2": 0.89, "r²SCAN+rVV10": 0.77, "optB88-vdW": 0.95, "RPBE": 1.36, "range": "0.59 eV, 59% of their mean size (0.18 eV without RPBE)", "signs": "agree"}, "rates": {"about": "By transition-state theory, at kT/h over the highest in free energy of the top and the two sides, with no tunnelling, diffusion or count of equivalent paths. Where two fragments meet, a constant is per site, and is to be multiplied by both coverages. The adsorbate's atoms vibrate harmonically on a rigid slab, with imaginary modes and those under 50 cm⁻¹ raised to that, which understates the entropy of what is loosely bound.", "°C": [200, 300, 400], "forward": {"rev-vdW-DF2_zero_point_change_to_the_top_eV": -0.05, "rev-vdW-DF2_prefactor_over_the_top_at_300_°C_per_s": "4.4e+11", "log10_rate_constant_per_s": {"rev-vdW-DF2": [2.4, 4.0, 5.2], "r²SCAN+rVV10": [3.2, 4.7, 5.7], "optB88-vdW": [1.8, 3.5, 4.7], "RPBE": [-2.7, -0.2, 1.6], "range": [5.9, 4.9, 4.1], "range_without_RPBE": [1.4, 1.2, 1.0]}}, "backward": {"rev-vdW-DF2_zero_point_change_to_the_top_eV": -0.01, "rev-vdW-DF2_prefactor_over_the_top_at_300_°C_per_s": "3.2e+12", "log10_rate_constant_per_s": {"rev-vdW-DF2": [12.3, 12.3, 12.4], "r²SCAN+rVV10": [11.8, 11.9, 12.0], "optB88-vdW": [12.3, 12.3, 12.4], "RPBE": [12.2, 12.2, 12.3], "range": [0.5, 0.4, 0.4], "range_without_RPBE": [0.5, 0.4, 0.4]}}}, "in_rev-vdW-DF2": {"apart": {"SiCHCH2*": "Si to 3 Cu", "CH2CH*": "C to 3 Cu; C to 1 Cu", "Si*": "Si to 3 Cu"}, "along_the_path": {"before": {"eV_against_the_top_on_the_structures_mesh": -0.68, "parting_C4–Si6_Å": 1.89, "bonded": "C to 1 Cu (×2); Si to 3 Cu"}, "top": {"eV_against_the_top_on_the_structures_mesh": 0.0, "parting_C4–Si6_Å": 3.18, "bonded": "C to 1 Cu; C to 3 Cu; Si to 3 Cu"}, "after": {"eV_against_the_top_on_the_structures_mesh": -0.07, "parting_C4–Si6_Å": 4.29, "bonded": "C to 1 Cu; C to 3 Cu; Si to 3 Cu"}}, "at_the_top": {"bonds_to_the_slab_Å": {"C1–Cu(s)": [2.26], "C4–Cu(s)": [1.97, 2.15, 2.36], "Si6–Cu(s)": [2.27, 2.27, 2.41]}, "own_bonds_Å": {"C1–H2": 1.09, "C1–H3": 1.1, "C1–C4": 1.38, "C4–H5": 1.11}, "bader_charge_e": -0.04, "bader_charges_e": {"C1": -0.11, "H2": 0.04, "H3": 0.04, "C4": -0.35, "H5": 0.02, "Si6": 0.33}, "work_function_eV": {"clean": 5.02, "with_it": 4.65}, "d_band_centre_of_the_bonded_atoms_when_clean_eV": -2.44, "largest_move_of_a_slab_atom_Å": 0.21, "wavenumbers_cm-1": "71 95 154 189 207 252 288 408 510 866 902 948 1198 1289 1460 2826 2985 3063", "structure_Å": "C1 0.00 0.00 2.31; H2 -0.91 -0.61 2.26; H3 -0.01 0.80 3.06; C4 1.16 -0.36 1.65; H5 2.06 0.17 2.04; Si6 1.27 -3.54 1.74; Cu(s) -0.02 0.59 0.13; Cu(s) 1.30 -1.69 0.20; Cu(s) 2.56 0.57 0.00; Cu(s) -0.12 -3.87 -0.03; Cu(s) 2.66 -3.88 -0.03"}}, "doubts": ["Some of these results are doubtful; see the notes after them."], "notes_on_the_results": {"doubts": ["On a rigid slab the saddle has no imaginary mode, so its lowest one is left out of the rates."]}, "run_times": ["a search for a fragment's poses with the learned potential PET-MAD (70 atoms): 450 s on 16 vCPUs (Intel Xeon).", "a search for a step's saddles with the learned potential PET-MAD (70 atoms): 967 s on 16 vCPUs (AMD EPYC).", "rev-vdW-DF2 search for a saddle and its ends in our DFT code, with the learned potential PET-MAD choosing the steps, 2 runs (70 atoms): 512 to 747 s each on 16 vCPUs (AMD EPYC, Intel Xeon).", "rev-vdW-DF2 relaxation of a slab in our DFT code (64 atoms): 33 s on 16 vCPUs (AMD EPYC).", "rev-vdW-DF2 single point on a slab in our DFT code, with a search for lower electronic states, 3 runs (64 to 70 atoms): 61 to 512 s each on 16 vCPUs (AMD EPYC, Intel Xeon).", "r²SCAN+rVV10 single point on a slab in our DFT code, with a search for lower electronic states, 2 runs (64 to 70 atoms): 156 to 240 s each on 16 vCPUs (AMD EPYC).", "optB88-vdW single point on a slab in our DFT code, with a search for lower electronic states, 2 runs (64 to 70 atoms): 51 to 108 s each on 16 vCPUs (AMD EPYC, Intel Xeon).", "RPBE single point on a slab in our DFT code, with a search for lower electronic states, 2 runs (64 to 70 atoms): 42 to 146 s each on 16 vCPUs (AMD EPYC, Intel Xeon).", "searches for saddles and their ends with a learned potential, and not DFT (70 atoms): 16 s on one shared H100.", "rev-vdW-DF2 force constants of an adsorbate by finite differences in our DFT code (70 atoms): 494 s on 16 vCPUs (Intel Xeon)."]}